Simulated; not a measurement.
{"formula": "BaAgBi", "space_group": "P-6m2", "property": "electric field gradients and quadrupole couplings", "method": {"name": "r²SCAN+rVV10", "program": "dft", "known_error": "In our tests on 74 crystals, 83 quadrupole couplings of various elements lay typically 10% from the measured ones, and within 25% four times in five, though small ones can be far off."}, "notes": ["The gradients are for atoms at rest. Vzz is the tensor's principal value of largest size. A coupling is the size of eQVzz/h, for the isotope's tabulated quadrupole moment Q (Stone, IAEA, INDC(NDS)-0833, 2021, and for Bi arXiv:2503.19488). The gradients are calculated with harder PAW data than usual, which can change the gradients at elements other than Bi by about a tenth.", "Spin–orbit coupling is left out, which can move the gradients at and beside Bi. In our tests it moved some heavy elements' by next to nothing, and Bi's in Bi₂Se₃ by over half."], "caution": "Some of these results are doubtful; see the notes after them.", "structure": {"cell": {"a": 4.903, "c": 4.776}, "sites": [["Ba", "1a", 0, 0, 0], ["Ag", "1d", "1/3", "2/3", 0.5], ["Bi", "1f", "2/3", "1/3", 0.5]], "relaxed_in": "r²SCAN+rVV10", "starting_structure": "a calculated one from the Alexandria database"}, "values": {"sites": {"Ba": {"Vzz_1e21_V_per_m2": -3.2, "asymmetry": 0.0, "isotope": "137Ba", "quadrupole_coupling_size_MHz": 18.3, "highest_NQR_line_MHz": 9.13}, "Ag": {"Vzz_1e21_V_per_m2": 16.8, "asymmetry": 0.0}, "Bi": {"Vzz_1e21_V_per_m2": -35.8, "asymmetry": 0.0, "Vzz_axis": "along c", "isotope": "209Bi", "quadrupole_coupling_size_MHz": 365, "highest_NQR_line_MHz": 60.9}}}, "ground_state": {"method": "r²SCAN+rVV10", "program": "dft", "energy_above_hull_meV_per_atom": 39, "magnetic_order": "none"}, "notes_on_the_results": {"notes": ["By Löwdin's projections, Bi's p orbital along the axis of Vzz holds 1.42 electrons, and the two across it 1.29 each on average. These counts move charge from anions to cations, so they compare only between sites with like neighbours, and to about 0.03 electron. In our tests an imbalance of under 0.2 electron followed the gradient poorly.", "At Ba and Ag, a coarser mesh of k-points may change the gradient by up to a quarter, or by 0.04 × 10²¹ V/m² where it is small.", "The remaining notes are on the crystal's structure and ground state.", "The crystal lies 39 meV per atom above another structure of this formula, a measured one (COD 2200912) in space group P6_3/mmc.", "Spin–orbit coupling takes the ground state's density of states at the Fermi level from 0.03 to 0.17 per eV per atom."]}, "run_times": {"this_property": ["r²SCAN+rVV10 single point with electric field gradients (3 atoms, 12,696 k-points, 800 eV cutoff): 54 s on 16 vCPUs (Intel Xeon).", "r²SCAN+rVV10 single point with electric field gradients (3 atoms, 17×17×17 k-mesh, 800 eV cutoff): 99 s on 4 vCPUs (Intel Xeon).", "r²SCAN+rVV10 single point (3 atoms, 14×14×14 k-mesh): 36 s on 4 vCPUs (Intel Xeon).", "Together these used 23 vCPU-minutes."]}}